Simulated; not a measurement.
{"formula": "Sr2B5O9(OH)·H2O", "space_group": "P1", "property": "surface energy and band edges", "of": {"face": "(1 0 1)", "terminations": ["Sr, with BO3 at 0.27 Å beneath it as cut", "B, with B at 0.12 Å and O at 0.25 Å beneath it as cut"]}, "method": {"name": "r²SCAN on a slab", "program": "dft"}, "notes": ["The cut breaks 9.9 Sr–O (2.50 to 2.79 Å) and 5.0 B–O (1.37 to 1.48 Å) bonds per nm², besides 1.2 H···O (2.29 Å) hydrogen bonds, for the two new faces together.", "The slab's two sides differ, so its energy and stress are their means, and any pair of numbers is in the order of the terminations.", "The slab is bare and stoichiometric. A learned potential (PET-OMat) chose its cut.", "The remaining notes are on the crystal's structure and ground state.", "The gap in r²SCAN is typically 20 to 30% too narrow, by our tests."], "caution": "Some of these results are doubtful; see the notes after them.", "values": {"mean_surface_energy_J_per_m2": null, "ionisation_energy_eV": null, "electron_affinity_eV": null}, "structure": {"cell": {"a": 6.495, "b": 6.512, "c": 11.329, "alpha": 88.33, "beta": 86.12, "gamma": 61.37}, "sites": [["Sr", "1a", 0, 0, 0], ["Sr", "1a", 0.0033, 0.813, 0.4759], ["Sr", "1a", 0.4132, 0.9532, 0.6879], ["Sr", "1a", 0.4126, 0.4544, 0.1946], ["H", "1a", 0.925, 0.6468, 0.7259], ["H", "1a", 0.9633, 0.2597, 0.2273], ["H", "1a", 0.8685, 0.2076, 0.7617], ["H", "1a", 0.8976, 0.7481, 0.2353], ["H", "1a", 0.9232, 0.9395, 0.7349], ["H", "1a", 0.9198, 1.0316, 0.233], ["B", "1a", 0.3119, 0.3432, 0.9563], ["B", "1a", 0.353, 0.1617, 0.4163], ["B", "1a", 0.4028, 0.4138, 0.7477], ["B", "1a", 0.4158, 0.9181, 0.2393], ["B", "1a", 0.4949, 0.6029, 0.9089], ["B", "1a", 0.493, 0.4109, 0.5218], ["B", "1a", 0.5301, 0.9153, 0.0144], ["B", "1a", 0.5754, 0.7247, 0.4329], ["B", "1a", 0.8715, 0.5236, 0.9949], ["B", "1a", 0.9055, 0.3313, 0.4746], ["O", "1a", 0.0163, 0.7919, 0.2487], ["O", "1a", 0.0963, 0.3571, 0.0148], ["O", "1a", 0.1381, 0.1691, 0.4789], ["O", "1a", 0.3097, 0.3139, 0.8276], ["O", "1a", 0.3185, 0.5623, 0.9772], ["O", "1a", 0.3363, 0.1367, 0.2852], ["O", "1a", 0.3727, 0.372, 0.4266], ["O", "1a", 0.3987, 0.3584, 0.6333], ["O", "1a", 0.4004, 0.881, 0.1228], ["O", "1a", 0.4413, 0.8475, 0.9156], ["O", "1a", 0.441, 0.6571, 0.5192], ["O", "1a", 0.497, 0.5499, 0.7811], ["O", "1a", 0.5033, 0.7252, 0.3109], ["O", "1a", 0.5109, 0.1457, 0.0079], ["O", "1a", 0.5511, 0.9525, 0.4603], ["O", "1a", 0.7306, 0.4449, 0.9512], ["O", "1a", 0.7499, 0.2541, 0.5118], ["O", "1a", 0.7867, 0.7529, 0.0234], ["O", "1a", 0.8305, 0.5535, 0.4344], ["O", "1a", 0.8507, 0.2111, 0.2076], ["O", "1a", 0.8512, 0.7934, 0.6846], ["O", "1a", 0.9887, 0.0471, 0.7706]], "relaxed_in": "r²SCAN", "starting_structure": "a measured one from the Crystallography Open Database", "slab": {"atoms": 126, "thickness_A": 15.6, "surface_cell": {"a": 6.51, "b": 12.67, "gamma": 102.7}}}, "ground_state": {"method": "r²SCAN", "program": "dft", "energy_above_hull_meV_per_atom": 0, "magnetic_order": "none"}, "notes_on_the_results": {"notes": ["As cut, the slab has an electric field inside, from a polar cut or from charge that passes between its sides, and it wasn't relaxed. Another termination of this face needn't have one. Such a field tilts a slab's levels, and makes its energy depend on its thickness. So its figures are unreliable, and none is given as a value."], "on_the_method": {"known_error": "None applies, since it gives no value."}}, "run_times": {"this_property": ["The learned potential PET-OMat, first guess at the structure, which DFT may not use (42 atoms): 25 s on 4 vCPUs (AMD EPYC).", "The learned potential PET-OMat, screening and relaxations of candidate slabs, 7 runs: from 3.5 min (at most 128 atoms, 1 face) to 22 min (at most 128 atoms, 13 faces) on 16 vCPUs (AMD EPYC), summing to 59 min.", "r²SCAN single point, 30 runs: from 15 s (42 atoms, 40 k-points) to 13 min (210 atoms, 45 k-points, cell with vacuum) on 16 vCPUs, summing to 90 min.", "r²SCAN single point with band energies, 2 runs (42 atoms, bands at 1 k-point): 11 s (24 k-points) and 11 s (18 k-points) on 16 vCPUs (AMD EPYC).", "HSE06 single point with band energies (42 atoms, 18 k-points, bands at 2 k-points): 41 s on 16 vCPUs (Intel Xeon).", "Together these used 40 vCPU-hours.", "These runs were for 10 cuts of its faces together."]}}